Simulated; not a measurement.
{"formula": "Ag2MnSnS4", "space_group": "I-4", "property": "electronic permittivity and Born charges", "method": {"name": "HSE06 perturbation theory, with the ions held, on the structure from r²SCAN, in its magnetic order", "program": "dft", "known_error": "In our tests of HSE06 on 15 magnetic insulators, beside four in which it gave no value or didn't finish, the electronic permittivity was typically 6% from the measured one, and no crystal's mean error was much over 10%, except in two compounds of Eu, whose values were 20 and 51% too high."}, "notes": ["The indices and the reflectance, at normal incidence, hold well below the gap and above the vibrations, and the polarisability is by Clausius and Mossotti's relation. A single permittivity is a mean over directions, and the single index and the reflectance follow from the mean electronic permittivity. The principal indices are listed lowest first, and the birefringence is their spread.", "Tensors have x along a and y in the plane of a and b, and a Born tensor is that of the atom at its site's listed position, with a row for each direction of the field. An element's sites are numbered in the structure's order.", "The structure's stability wasn't tested in HSE06.", "The values leave out spin–orbit coupling.", "The remaining notes are on the crystal's structure and ground state.", "r²SCAN can choose the wrong magnetic order, or give one to a crystal that really has none."], "caution": "Some of these results are doubtful; see the notes after them.", "structure": {"cell": {"a": 5.824, "c": 11.134}, "sites": [["Ag", "2a", 0, 0, 0], ["Ag", "2c", 0, 0.5, 0.25], ["Mn", "2b", 0, 0, 0.5], ["Sn", "2d", 0, 0.5, 0.75], ["S", "8g", 0.2285, 0.2505, 0.6239]], "relaxed_in": "r²SCAN", "starting_structure": "a guess, made by putting other elements into another crystal's structure, and relaxing or resizing it with learned potentials"}, "values": {"electronic_permittivity": 5.82, "refractive_index": 2.41, "principal_refractive_indices": [2.401, 2.418, 2.418], "birefringence": 0.016, "reflectance_below_the_gap": 0.171, "electronic_polarisability_Å3_per_formula_unit": 27.8, "electronic_permittivity_tensor": [[5.84, 0, 0], [0, 5.84, 0], [0, 0, 5.77]], "born_charges_e": [{"site": "Ag1", "mean": 1.09, "tensor": [[1.08, -0.03, 0], [0.03, 1.08, 0], [0, 0, 1.09]]}, {"site": "Ag2", "mean": 1.11, "tensor": [[1.24, 0.06, 0], [-0.06, 1.24, 0], [0, 0, 0.86]]}, {"site": "Mn", "mean": 2.01, "tensor": [[1.92, -0.27, 0], [0.27, 1.92, 0], [0, 0, 2.19]]}, {"site": "Sn", "mean": 3.18, "tensor": [[3.13, -0.07, 0], [0.07, 3.13, 0], [0, 0, 3.27]]}, {"site": "S", "mean": -1.85, "tensor": [[-1.71, 0.24, 0.13], [0.08, -1.97, -0.6], [0.02, -0.54, -1.85]]}]}, "ground_state": {"method": "r²SCAN", "program": "dft", "energy_above_hull_meV_per_atom": 0, "magnetic_order": "antiferromagnetic"}, "notes_on_the_results": {"notes": ["Where the gap without exact exchange is narrow or closed, as it is here, HSE06's electronic permittivity can be far off.", "The remaining notes are on the crystal's structure and ground state.", "Without a U, the gap in r²SCAN of a compound with moments on an open d shell can be several times too narrow."]}, "run_times": {"this_property": ["HSE06 single point (16 atoms, 36 k-points, spin-polarised): 62 s on 16 vCPUs (AMD EPYC).", "HSE06 DFPT permittivity and Born charges with their ground state (16 atoms, 36 k-points, further k-points of its own for the field's response, spin-polarised): 19 min on 32 vCPUs (Intel Xeon).", "Together these used 10 vCPU-hours."]}}